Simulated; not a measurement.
{"formula": "In4As3P", "space_group": "P-43m", "property": "phonon spectrum", "method": {"name": "harmonic phonons by finite displacements in r²SCAN+rVV10", "program": "The DFT code for the forces and phonopy 4.13 for the interpolation, with our own scripts for the force constants and sums", "known_error": "In our tests of r²SCAN on insulators without moments, the highest optical frequency at Γ, without any longitudinal shift, was typically 1.3% from the measured one (91 crystals) and the entropy at 298 K 1.2% (62), with nine in ten within about 6 and 4%, but one soft polar mode was 30% too low."}, "notes": ["The force constants are from frozen waves at 4 distinct wavevectors, on a superlattice that is at least 12 Å across.", "The LO–TO splitting is from Born charges and ε∞ found by perturbation theory with r²SCAN.", "The optical frequencies at Γ are without the shift of the longitudinal modes.", "The sums over the modes are given whether or not the crystal survives to each temperature, and leave out anharmonicity and thermal expansion.", "An instability between the calculated wavevectors could be missed, as could a weak one to a uniform strain.", "The Debye temperature is that of a Debye spectrum with the same mean frequency, and can lie far from the usual one, which rests on the sound waves.", "The dispersion's lines are in the reciprocal axes of the conventional cell, and run from Γ up to the wave that doubles the primitive cell. A point with * is interpolated, which is least sure for the lowest branches, and can make a real mode imaginary. At ζ = 0 the longitudinal modes have their shift for that direction."], "caution": "The crystal's structure or ground state is in some doubt; see the notes after the results.", "structure": {"cell": {"a": 6.032}, "sites": [["In", "4e", 0.246, 0.246, 0.246], ["As", "3c", 0, 0.5, 0.5], ["P", "1a", 0, 0, 0]], "relaxed_in": "r²SCAN+rVV10", "starting_structure": "an ordered model of a disordered alloy, made by putting other elements into a structure from the Materials Project or the Crystallography Open Database and relaxing it with the learned potential PET-OMat"}, "values": {"has_imaginary_modes": false, "highest_frequency_cm-1": 317, "optical_frequencies_at_gamma_cm-1": [53, 53, 53, 56, 56, 56, 171, 173, 173, 207, 207, 207, 216, 216, 216, 219, 219, 219, 303, 303, 303], "highest_longitudinal_frequency_at_gamma_cm-1": 314, "frequencies_at_zone_boundary_cm-1": {"R": [43, 43, 43, 43, 43, 47, 47, 47, 153, 157, 157, 157, 210, 215, 215, 215, 216, 216, 216, 216, 216, 303, 303, 303], "X": [49, 49, 53, 53, 68, 68, 80, 83, 104, 111, 151, 151, 195, 195, 215, 215, 220, 223, 225, 225, 232, 306, 306, 317], "M": [50, 52, 54, 54, 73, 76, 76, 77, 125, 130, 130, 131, 205, 208, 208, 214, 214, 215, 225, 225, 231, 308, 308, 311]}, "dispersion_cm-1": {"(ζ, 0, 0)": {"ζ = 0": [0, 0, 0, 53, 53, 53, 56, 56, 56, 171, 173, 173, 207, 207, 208, 216, 216, 219, 219, 219, 232, 303, 303, 314], "ζ = 1/8*": [17, 17, 28, 54, 54, 57, 58, 58, 60, 166, 169, 170, 205, 205, 211, 216, 216, 219, 220, 220, 232, 303, 303, 314], "ζ = 1/4*": [31, 31, 55, 55, 55, 62, 62, 66, 70, 150, 162, 163, 200, 200, 216, 216, 217, 219, 222, 222, 232, 304, 304, 315], "ζ = 3/8*": [43, 43, 55, 55, 67, 67, 76, 78, 84, 131, 155, 155, 196, 196, 215, 215, 220, 222, 224, 224, 232, 306, 306, 317], "ζ = 1/2": [49, 49, 53, 53, 68, 68, 80, 83, 104, 111, 151, 151, 195, 195, 215, 215, 220, 223, 225, 225, 232, 306, 306, 317]}, "(ζ, ζ, 0)": {"ζ = 0": [0, 0, 0, 53, 53, 53, 56, 56, 56, 171, 173, 173, 207, 207, 208, 216, 216, 219, 219, 219, 232, 303, 303, 314], "ζ = 1/8*": [19, 26, 41, 55, 56, 58, 60, 60, 64, 163, 164, 168, 203, 208, 209, 216, 217, 219, 221, 221, 232, 304, 304, 314], "ζ = 1/4*": [34, 49, 58, 60, 62, 68, 68, 74, 79, 145, 145, 157, 199, 208, 209, 216, 218, 220, 223, 224, 231, 307, 307, 313], "ζ = 3/8*": [45, 56, 58, 59, 67, 72, 74, 79, 106, 132, 133, 146, 200, 208, 209, 215, 216, 218, 224, 225, 230, 308, 309, 310], "ζ = 1/2": [50, 52, 54, 54, 73, 76, 76, 77, 125, 130, 130, 131, 205, 208, 208, 214, 214, 215, 225, 225, 231, 308, 308, 311]}, "(ζ, ζ, ζ)": {"ζ = 0": [0, 0, 0, 53, 53, 53, 56, 56, 56, 171, 173, 173, 207, 207, 208, 216, 216, 219, 219, 219, 232, 303, 303, 314], "ζ = 1/8*": [24, 24, 53, 55, 57, 57, 63, 63, 66, 161, 162, 162, 206, 206, 208, 216, 216, 218, 222, 222, 232, 305, 305, 314], "ζ = 1/4*": [39, 39, 55, 57, 57, 72, 72, 74, 101, 145, 146, 146, 205, 205, 208, 216, 216, 217, 225, 225, 229, 307, 307, 312], "ζ = 3/8*": [44, 44, 48, 51, 51, 57, 57, 60, 138, 149, 151, 151, 208, 208, 208, 216, 216, 217, 221, 223, 223, 305, 305, 306], "ζ = 1/2": [43, 43, 43, 43, 43, 47, 47, 47, 153, 157, 157, 157, 210, 215, 215, 215, 216, 216, 216, 216, 216, 303, 303, 303]}}, "density_of_states": {"bin_width_cm-1": 20, "percent_of_modes": [0, 2, 17, 14, 1, 2, 4, 9, 1, 2, 22, 13, 0, 0, 0, 12]}, "mean_frequency_cm-1": 162, "mean_frequency_by_element_cm-1": {"In": 121, "As": 175, "P": 282}, "debye_temperature_of_the_mean_frequency_K": 310, "widest_gap_cm-1": 71, "branch_groups": [{"branches": 12, "range_cm-1": [0, 173], "kinetic_energy_percent": {"In": 76, "As": 21}}, {"branches": 9, "range_cm-1": [195, 232], "kinetic_energy_percent": {"As": 71, "In": 28}}, {"branches": 3, "range_cm-1": [303, 317], "kinetic_energy_percent": {"P": 88, "In": 11}}], "zero_point_energy_meV_per_atom": 30.0, "vibrational_free_energy_meV_per_atom": {"50 K": 29, "100 K": 24, "200 K": 2, "298 K": -31, "600 K": -175, "1000 K": -426}, "vibrational_entropy_J_per_K_mol_atoms": {"50 K": 5.8, "100 K": 14.3, "200 K": 27.6, "298 K": 36.7, "600 K": 53.5, "1000 K": 66.2}, "isochoric_heat_capacity_J_per_K_mol_atoms": {"50 K": 8.7, "100 K": 16.1, "200 K": 21.8, "298 K": 23.4, "600 K": 24.5, "1000 K": 24.8}, "isochoric_specific_heat_at_298_K_J_per_g_K": 0.262, "mean_on_site_force_constant_N_per_m": {"In": 134, "As": 156, "P": 155}, "rms_displacement_along_one_axis_at_298_K_Å": {"In": 0.109, "As": 0.101, "P": 0.099}, "rms_displacement_along_one_axis_at_0_K_Å": {"In": 0.042, "As": 0.042, "P": 0.05}}, "ground_state": {"method": "r²SCAN+rVV10", "program": "dft", "energy_above_hull_meV_per_atom": 3, "magnetic_order": "none"}, "notes_on_the_results": {"notes": ["The zone's boundary is listed only where a wave doubles the cell. The softest mode there has 64% of its kinetic energy on In and 36% on As.", "The remaining notes are on the crystal's structure and ground state.", "In r²SCAN+rVV10, a gap as narrow as this crystal's is often half the real one, or less."]}, "run_times": {"this_property": ["r²SCAN+rVV10 single point (8 atoms, 256 k-points): 16 s on 4 vCPUs (AMD EPYC).", "r²SCAN+rVV10 single point, 14 runs: from 15 s (8 atoms, 256 k-points) to 30 s (16 atoms, 128 k-points) on 16 vCPUs (AMD EPYC), summing to 5.6 min.", "r²SCAN DFPT permittivity and Born charges with their ground state (8 atoms, 256 k-points, 256-point k-mesh for the density and further k-points of its own for the field's response): 25 s on 16 vCPUs (AMD EPYC).", "phonopy, phonon spectrum and thermal properties from given force constants (8 atoms): 2 s on 4 vCPUs (AMD EPYC).", "phonopy, phonon density of states from given force constants (8 atoms): 2 s on 4 vCPUs (AMD EPYC).", "phonopy, phonon dispersion from given force constants (8 atoms): 1 s on 4 vCPUs (AMD EPYC).", "Together these used 97 vCPU-minutes."]}}